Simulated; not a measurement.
{"formula": "Fe4NiPd15", "space_group": "P4/mmm", "property": "relaxed structure and formation energy", "method": {"name": "r²SCAN", "program": "dft", "known_error": "On magnetic metals in our tests, it missed measured formation enthalpies by 0.08 eV per atom and volumes by 2% on average. Its competing phases and elements may have used any of our builds. Put on one zero, their energies agreed within 0.13 meV per atom in nine of ten, but about one magnetic run in fifty ended in another state."}, "notes": ["A learned potential took the relaxation's first steps, and DFT finished it. No distortion of lower symmetry was looked for, except any that an order of spins or orbitals brings, so the crystal may be unstable against one.", "The hull is built from a list of measured and predicted phases of these elements, in the same method. Most of those were relaxed by a learned potential and then loosely by DFT, which in a few left the potential's cell as it was.", "In our tests the cohesive energies of 22 transition metals missed by 0.4 eV per atom on average, and a compound carries its elements' errors in proportion.", "The states at the Fermi level are averaged over about 0.1 eV.", "A label such as Fe1 counts that element's sites, in the structure's order.", "The formation energy is relative to ferromagnetic bcc Fe, ferromagnetic fcc Ni and fcc Pd (ferromagnetic in r²SCAN, unlike the real metal; the moments lower that metal by about 10 meV per Pd atom).", "Our list of phases has no other structure of this formula, so none was compared.", "r²SCAN puts the magnetic metals Cr, Fe and Co too low in energy beside many of their compounds, so one that has been made can seem unstable, most of all where that element is among its competing phases. In our tests, the formation energies of CoSb, Co₂P, Zr₂Co, HfCo₂, FeGe, FeSi and Cr₃Si lay about 0.1 to 0.2 eV per atom above measured ones, but those of Pt's alloys with Cr or Fe (CrPt₃, FePt, FePt₃ and Fe₃Pt) lay about as far below.", "r²SCAN can give a metal moments that are too large, or that the real one lacks, and can choose the wrong order."], "values": {"formation_energy_eV_per_atom": -0.121, "energy_above_hull_meV_per_atom": 28, "cohesive_energy_eV_per_atom": 4.36, "band_gap_eV": 0.0, "states_at_fermi_level_per_eV_per_atom": 0.64, "unenhanced_sommerfeld_coefficient_mJ_per_K2_per_mol_of_atoms": 1.51, "density_g_per_cm3": 10.9, "volume_Å3_per_atom": 14.31, "magnetic_order": "ferromagnetic", "kind_of_order_is_decided_in_this_method": true, "net_moment_μB_per_formula_unit": 19.7, "dimensions_of_bonding": 3, "is_polar": false, "nearest_neighbours_Å": {"Fe–Pd": 2.68, "Pd–Pd": 2.72, "Ni–Pd": 2.73}, "neighbours": {"Fe1 and Fe2": "12 Pd at 2.68 to 2.76 Å [cuboctahedron]", "Ni": "12 Pd at 2.73 Å [cuboctahedron]", "Pd1": "8 Pd at 2.73 Å and 4 Ni at 2.73 Å [cuboctahedron]", "Pd2, Pd3, Pd4 and Pd6": "8 Pd at 2.72 to 2.73 Å and 4 Fe at 2.72 to 2.76 Å [cuboctahedron]", "Pd5": "2 Fe at 2.68 Å, 8 Pd (2 at 2.72 and 6 at 2.73 Å) and 2 Ni at 2.73 Å [cuboctahedron]"}, "shortest_distances_of_other_pairs_Å": {"Fe–Ni": 3.79, "Fe–Fe": 3.86, "Ni–Ni": 3.86}, "lowest_mixture_of_other_formulas": [{"formula": "Fe2Pd7", "space_group": "Fmmm", "share_of_atoms": 0.6, "formation_energy_eV_per_atom": -0.157, "structure_is_by_analogy": true}, {"formula": "FeNiPd4", "space_group": "Cmmm", "share_of_atoms": 0.3, "formation_energy_eV_per_atom": -0.137, "structure_is_by_analogy": true}, {"formula": "FePd5", "space_group": "Cmmm", "share_of_atoms": 0.1, "formation_energy_eV_per_atom": -0.135, "structure_is_from": "Alexandria"}], "energy_above_that_mixture_meV_per_atom": 28}, "structure": {"cell": {"a": 3.856, "c": 19.247}, "sites": [["Fe", "2g", 0, 0, 0.1968], ["Fe", "2g", 0, 0, 0.3994], ["Ni", "1a", 0, 0, 0], ["Pd", "1c", 0.5, 0.5, 0], ["Pd", "2e", 0, 0.5, 0.5], ["Pd", "2h", 0.5, 0.5, 0.1996], ["Pd", "2h", 0.5, 0.5, 0.3997], ["Pd", "4i", 0, 0.5, 0.1001], ["Pd", "4i", 0, 0.5, 0.2995]], "relaxed_in": "r²SCAN", "before_relaxation": {"source": "a calculated one from the Alexandria database", "space_group": "P4/mmm", "cell": {"a": 3.895, "c": 19.406}, "sites": [["Fe", "2g", 0, 0, 0.1971], ["Fe", "2g", 0, 0, 0.3994], ["Ni", "1a", 0, 0, 0], ["Pd", "1c", 0.5, 0.5, 0], ["Pd", "2e", 0, 0.5, 0.5], ["Pd", "2h", 0.5, 0.5, 0.1997], ["Pd", "2h", 0.5, 0.5, 0.3998], ["Pd", "4i", 0, 0.5, 0.1001], ["Pd", "4i", 0, 0.5, 0.2997]]}}, "run_times": {"relaxation_and_ground_state": ["The learned potential PET-OMat, first guess at the structure, which DFT may not use (20 atoms): 12 s on 4 vCPUs (AMD EPYC).", "r²SCAN single point, 2 runs (20 atoms): 21 s (162 k-points, light settings) and 41 s (36 k-points, spin-polarised) on 4 vCPUs (Intel Xeon).", "r²SCAN single point, 28 runs (spin-polarised): from 16 s (20 atoms, 196 k-points, light settings) to 9.1 min (80 atoms, 64 k-points, light settings) on 16 vCPUs, summing to 53 min.", "r²SCAN relaxation, 2 runs (spin-polarised): 40 s (20 atoms, 128 k-points, 5 steps) and 3.0 min (40 atoms, 200 k-points, 4 steps) on 16 vCPUs (AMD EPYC).", "r²SCAN single point, 5 runs (spin-polarised, light settings): from 2.0 min (20 atoms, 162 k-points) to 3.4 min (40 atoms, 100 k-points) on 16 vCPUs (Intel Xeon), summing to 13 min.", "r²SCAN single point with band energies (20 atoms, 864 k-points, bands at 111 k-points, spin-polarised): 1.7 min on 16 vCPUs (AMD EPYC).", "Together these used 19 vCPU-hours."]}}